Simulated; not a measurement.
{"formula": "CeSnAsN", "space_group": "R-3m", "property": "one free layer's structure and bands, and the energy to peel it off the crystal", "method": {"name": "r²SCAN+rVV10, with HSE06 for the gap that is marked so", "program": "dft", "known_error": "In our tests its exfoliation energies lay within the wide scatter of measurements for three crystals and 35% under the one measurement for a fourth, the gaps of 11 monolayers were on average a fifth narrower than tunnelling spectra give on a substrate (which itself narrows them), and the ionisation energies of three dichalcogenides were within 0.15 eV of the usual values on a substrate, so that with the narrow gaps their affinities came out 0.4 to 0.6 eV too large, while wide-gap BN's ionisation energy was 1.5 eV too small. Those tests were all without HSE06."}, "notes": ["Here k is in the reciprocal vectors of the layer's cell.", "The layer's other figures leave out spin–orbit coupling.", "The layer was relaxed with about 14 Å of vacuum between its images, keeping its symmetry, and wasn't tested for distortions or unstable vibrations. Its cell is converged to about 0.3% by its stress, with any steps made between relaxations in fixed cells.", "The space group and the ground state are the bulk crystal's, as are the sizes of the errors in the later notes, though their warnings about the method hold for the layer too."], "caution": "Some of these results are doubtful; see the notes after them.", "values": {"exfoliation_energy_meV_per_Å2": 30.6, "exfoliation_energy_meV_per_atom": 52, "exfoliation_energy_from_a_better_stacking_meV_per_Å2": 39.8, "layer_band_gap_eV": 0.94, "layer_gap_is_direct": null, "layer_least_direct_gap_eV": 0.98, "layer_least_direct_gap_at": "a point near k = (0.05, 0.03)", "layer_band_gap_hse06_eV": 1.56, "layer_band_gap_with_spin_orbit_eV": 0.88, "layer_ionisation_energy_eV": 5.1, "layer_electron_affinity_eV": 4.16, "layer_magnetic_order": "none", "layer_thickness_between_outermost_nuclei_Å": 10.04, "layer_strain_when_freed_percent": 0.0, "layer_spacing_in_the_crystal_Å": 13.01, "shortest_contact_between_layers_Å": 3.71}, "structure": {"free_layer": {"layer_group_in_its_standard_setting": "p-3m1", "cell": {"a": 3.945, "b": 3.945, "gamma": 120.0}, "columns": ["element", "x", "y", "height_Å"], "atoms": [["Ce", 0.6667, 0.3333, -1.395], ["Ce", 0.3333, 0.6667, 1.395], ["Sn", 0.3333, 0.6667, -5.019], ["Sn", 0.6667, 0.3333, 5.019], ["As", 0.0, 0.0, -3.545], ["As", 0.0, 0.0, 3.545], ["N", 0.3333, 0.6667, -0.867], ["N", 0.6667, 0.3333, 0.867]], "relaxed_in": "r²SCAN+rVV10"}, "bulk_crystal": {"cell": {"a": 3.945, "c": 39.044}, "sites": [["Ce", "6c", 0, 0, 0.131], ["Sn", "6c", 0, 0, 0.2959], ["As", "6c", 0, 0, 0.4085], ["N", "6c", 0, 0, 0.189]], "relaxed_in": "r²SCAN+rVV10", "starting_structure": "a calculated one from the Alexandria database"}}, "ground_state": {"method": "r²SCAN+rVV10", "program": "dft", "energy_above_hull_meV_per_atom": 0, "magnetic_order": "none"}, "notes_on_the_results": {"notes": ["By an estimate from runs of rigid layers, the crystal would gain 9.1 meV/Å² by sliding its layers to another stacking.", "The layer's gap comes out indirect, with its valence top at a point 0.1 of the way from Γ to K and its conduction bottom at a point 0.4 of the way from Γ to M, but by under 0.1 eV, too little for the method to settle.", "In HSE06, by the DFT code, at the same positions and without spin–orbit coupling, the layer's gap is 1.56 eV, direct or nearly so. The crystal's gap in HSE06 is 0.64 eV.", "In the DFT code's r²SCAN+rVV10, the layer's gap is 0.88 eV with spin–orbit coupling and 0.94 eV without.", "The shortest contact between the crystal's layers is Sn–Sn, which may be partly a chemical bond, unlike those in the van der Waals crystals of our tests.", "The remaining notes are on the crystal's structure and ground state.", "In r²SCAN+rVV10, a gap as narrow as this crystal's is often half the real one, or less."]}, "run_times": {"this_property": ["r²SCAN+rVV10 single point, 8 runs (8 atoms): from 9 s to 19 s (both of those: 192 k-points) on 4 vCPUs, summing to 1.8 min.", "r²SCAN+rVV10 single point (8 atoms, 192 k-points): 10 s on 16 vCPUs (AMD EPYC).", "r²SCAN+rVV10 relaxation in a fixed cell, 2 runs (8 atoms, 64 k-points, cell with vacuum): 21 s (5 steps) and 22 s (6 steps) on 4 vCPUs.", "r²SCAN+rVV10 single point with band energies, 2 runs (8 atoms, 64 k-points, bands at 72 k-points, cell with vacuum): 9 s each on 16 vCPUs (AMD EPYC).", "r²SCAN+rVV10 single point with band energies, 4 runs (8 atoms, 64 k-points, cell with vacuum): from 16 s (bands at 19 k-points) to 20 s (bands at 35 k-points) on 4 vCPUs (AMD EPYC), summing to 71 s.", "HSE06 single point with band energies, 3 runs (8 atoms): from 51 s (100 k-points, bands at 1 k-point) to 3.4 min (98 k-points, bands at 7 k-points, cell with vacuum) on 16 vCPUs (AMD EPYC), summing to 5.5 min.", "HSE06 single point (8 atoms, 100 k-points): 27 s on 16 vCPUs (AMD EPYC).", "r²SCAN+rVV10+SOC single point with band energies (8 atoms, 49 k-points, bands at 14 k-points, cell with vacuum): 17 s on 16 vCPUs (Intel Xeon).", "Together these used 2.0 vCPU-hours."]}}